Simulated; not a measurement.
{"formula": "CsCo2As2", "space_group": "I4/mmm", "property": "optical response and colour of a metal", "method": {"name": "r²SCAN", "program": "dft", "known_error": "In our tests on 21 metals, its reflectance near 633 nm missed the measured one by 4 percentage points in the median, but by 19 to 28 in copper, TiN and AuAl₂, and in an earlier test by 38 in VN."}, "notes": ["The spectrum is that of independent particles, without local fields or spin–orbit coupling. The free electrons' damping isn't calculated, but taken as 0.1 eV. The transitions between bands are smeared by 0.1 eV, and their lifetimes, which would smooth peaks and dips, are left out.", "A reflectance is a flat surface's at normal incidence, and the colour is that of its mirror reflection in daylight. They and ε are means over polarisations. The film is free-standing and has that mean ε, and the sunlight is AM1.5G. The sphere is far smaller than the wavelength, and a value for a range is a mean over photon energy. The dip is the lowest clear local minimum from 390 to 750 nm, and its place is only rough.", "The lowest plasmon is taken as the first energy at which ε₁ rises through zero with an ε₂ under 2, or under 5 if that zero is sharp. The strongest peak of energy loss can lie far higher. Over 8 eV ε₁ often grazes zero, so the plasmon can be many eV wide, and another zero could have counted. Its energy hasn't been tested against measurement."], "structure": {"cell": {"a": 3.778, "c": 15.041}, "sites": [["Cs", "2a", 0, 0, 0], ["Co", "4d", 0, 0.5, 0.25], ["As", "4e", 0, 0, 0.336]], "relaxed_in": "r²SCAN", "starting_structure": "a calculated one from the Materials Project"}, "values": {"unscreened_plasma_energy_of_free_electrons_eV": 3.01, "least_unscreened_plasma_energy_over_polarisations_eV": 1.17, "polarisation_of_plasmon_and_onset": "across c", "lowest_plasmon_eV": 13.41, "interband_onset_eV": null, "reflectance_percent": {"450 nm": 37, "550 nm": 38, "633 nm": 47, "650 nm": 48}, "permittivity_at_633_nm": {"ε1": -1.2, "ε2": 15}, "dip_in_reflectance": {"wavelength_nm": 510, "reflectance_percent": 34}, "interband_ε2": {"0.5 eV": 9.8, "0.75 eV": 9.2, "1 eV": 8.5, "1.25 eV": 8.1, "1.5 eV": 14, "2 eV": 13, "3 eV": 5.2, "5 eV": 5.6}, "plasmonic_quality_−ε1/ε2_at_633_nm": 0.08, "colour_CIELAB": {"L*": 69, "a*": 8, "b*": 3, "C*": 9}, "sunlight_absorbed_by_an_opaque_piece_percent": 59, "daylight_through_a_10_nm_film_percent": 41, "width_of_hyperbolic_range_eV": 0.06, "absorption_of_a_small_sphere_in_water_um2_per_um3": {"400 to 700 nm": 18, "700 to 1350 nm": 5.8}, "mean_interband_ε2_from_800_to_2500_nm": 9.7}, "ground_state": {"method": "r²SCAN", "program": "dft", "energy_above_hull_meV_per_atom": 0, "magnetic_order": "none"}, "notes_on_the_results": {"notes": ["The free electrons' plasma energy is 3.01 eV (3.6 across c and 1.2 along c). The plasmon is given for light polarised across c, where the crystal conducts best. That polarisation's ε₁ first rises through zero at 0.93 eV, but with an ε₂ of 12 that is too damped to count as a plasmon. The lowest zero that is sharp, or has little loss, is the plasmon at 13.41 eV. By axis, the lowest plasmons are: none under 8 eV (a zero at 0.93 eV is too damped) across c and 6.92 eV (a zero at 0.41 eV is too damped) along c.", "Up to 8 eV, the mean ε₂ of the transitions between bands has local peaks of 18 at 1.8 eV, 6.7 at 3.6 eV and 7.6 at 5.6 eV. For light polarised across c, the ε₂ of the transitions between bands is already over 1 at 0.3 eV, the lowest energy that is looked at, so no onset is given. A clear window, in which it stays under 1 just above the plasmon, is looked for only where the plasmon lies under 5 eV.", "At 633 nm, by axis, ε is −4.0 + 18i across c and 4.3 + 6.6i along c. Depending on the polarisation, it reflects 57% across c and 28% along c, a contrast of 28 points by the unrounded values.", "Between 0.5 and 5 eV, a small sphere of it in water absorbs with its most prominent peak at 4.52 eV, where its cross-section for each volume is 59 μm² per μm³ and ε is −0.70 + 3.9i for the polarisation that absorbs most. The sphere's plasmon needs ε₁ near −3.5 and a small ε₂.", "From 0.53 eV to 0.59 eV the crystal is hyperbolic: ε₁ is negative for one polarisation and positive for another, and in both larger in size than ε₂. The loss matters least at 0.56 eV, where ε is −22 + 20i across c and 6.0 + 5.2i along c. Its lower end is set by the positive ε₁, and just beyond it ε is 5.1 + 5.2i along c. Its upper end is set by the negative ε₁, and just beyond it ε is −17 + 18i across c."]}, "run_times": {"this_property": ["r²SCAN single point with independent-particle optics (5 atoms, 512 k-points, 80 bands, k·p interpolation between the k-points): 57 s on 4 vCPUs (Intel Xeon)."]}}